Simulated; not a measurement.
{"material": "amorphous Ti₀.₇Ta₀.₃O₂.₁₅ on 4H-SiC", "family": "amorphous insulators on GaN and silicon carbide", "design": {"channel": "4H-SiC", "host": "Ti", "guest": "Ta", "share": 0.3, "nitrogen": 0}, "what": "one cell of amorphous Ti₀.₇Ta₀.₃O₂.₁₅", "formula": "Ta10Ti23O71", "method": "Quenched from the melt with the learned potential PET-MAD, which also gave the vibrations, and relaxed with its cell in r²SCAN (our DFT code). The gap with vibrations is from one snapshot, so its difference from the gap at rest is noisy. A gap is at Γ. It passes over one filled level for every 20 anions, and up to as many empty ones that are spread over fewer than ten atoms. The number of empty levels that are passed over is 3 in r²SCAN, 2 in HSE06, and in dielectric-dependent PBE0 2 at rest and 3 in the snapshot. So those four gaps may not all end on the same level. With 2 empty levels passed over in each, and the same filled ones, the gaps would be 3.56, 4.73, 5.34 and 4.99 eV. Our DFT code is version 0.2.0, and VASP is version 6.6.1, in our patched build r10. PET-MAD gives forces in two ways, as the gradient of its energy and by a quicker direct prediction, which needn't agree with it. This cell was quenched with the gradient, and the glasses in the method's own check against measurements with the direct forces. The optical permittivity is from r²SCAN in VASP.", "check_against_measurements": {"summary": "Barriers for holes were compared with 18 photoemission values from three groups, mostly of simple oxides on GaN. A change of insulator within one group's values was 0.63 eV off, against 1.03 eV for predicting no change, but among the metal oxides alone it was hardly better than predicting no change. Barriers for electrons failed the same check (1.6 eV off, no better than no change), and oxynitrides, the interface's own dipole and the other properties are unchecked.", "properties": {"barrier for holes": {"bar": "missed, with an error in a change of 0.63 eV, where 0.5 was allowed and predicting no change gives 1.03", "least_change_taken_as_resolved": "0.65 eV"}}, "failed": {"barrier for electrons": "an error in a change of 1.63 eV, against a bar of 0.50 and 1.60 for predicting no change"}}, "known_limit": "Against 12 measured cases on GaN and SiC, ten of this method's conduction edges were within about 0.8 eV, as often high as low. MgO's was about 3 eV too low, and that of an oxide of Al and Ti 1.5 eV too high. So a change in the barrier for electrons between insulators was no better than predicting none.", "caveats": ["By our own rule, a cell is partly crystallised if its cations' strongest Bragg peak is over half a perfect crystal's. Glassy ones have 0.15 to 0.4 of it, and some lie between.", "The hybrid's gaps of these glasses can miss those of real films by about 2 eV either way. Silica's is 9.9 eV against a measured 8.9 (Afanas'ev and Stesmans, 2000), and MgO's barriers on GaN are 2.3 eV for holes and 0.1 for electrons, against a measured 1.2 and 2.8 (Supardan and colleagues, 2019)."], "quench_ps": 14.1, "partly_crystallised": false, "density_g_cm3": 4.473, "optical_permittivity_zz": 4.287, "gap_ev": {"r2scan": 3.579, "hse06": 4.735, "dielectric_dependent_pbe0": 5.341, "dielectric_dependent_pbe0_with_vibrations": 5.027}, "cations": {"Ta": {"anions_around": 5.8, "median_bond_angstrom": 1.966}, "Ti": {"anions_around": 5.087, "median_bond_angstrom": 1.882}}, "largest_force_left_ev_angstrom": 0.026, "structure_from_learned_potential": {"lattice_angstrom": [[11.544, 0.0, 0.0], [0.0, 11.544, 0.0], [0.0, 0.0, 11.544]], "sites_fractional": [["Ta", 0.0942, 0.0621, 0.6305], ["Ta", 0.0929, 0.3254, 0.8427], ["O", 0.2332, 0.6745, 0.1668], ["O", 0.2123, 0.1648, 0.5783], ["O", 0.268, 0.6226, 0.6281], ["O", 0.5637, 0.7447, 0.5272], ["O", 0.4641, 0.0519, 0.3623], ["Ti", 0.95, 0.8785, 0.2907], ["O", 0.9754, 0.5762, 0.2917], ["O", 0.2282, 0.3344, 0.7442], ["Ta", 0.4857, 0.9159, 0.4471], ["O", 0.1378, 0.9413, 0.5344], ["O", 0.9982, 0.4469, 0.8069], ["Ti", 0.5173, 0.9436, 0.7801], ["Ta", 0.5813, 0.1272, 0.5929], ["Ti", 0.464, 0.1715, 0.2479], ["O", 0.46, 0.7905, 0.1075], ["O", 0.8683, 0.6269, 0.8627], ["O", 0.1306, 0.7049, 0.8151], ["O", 0.8513, 0.3771, 0.6431], ["O", 0.7358, 0.5863, 0.6793], ["Ta", 0.2956, 0.6751, 0.7776], ["Ti", 0.4551, 0.5234, 0.9345], ["O", 0.6498, 0.9893, 0.497], ["Ti", 0.004, 0.1533, 0.3622], ["O", 0.9315, 0.9678, 0.1681], ["O", 0.5858, 0.7958, 0.7609], ["Ti", 0.2709, 0.9501, 0.8529], ["O", 0.4688, 0.9852, 0.6032], ["O", 0.3355, 0.8597, 0.447], ["O", 0.3831, 0.4727, 0.0734], ["O", 0.2718, 0.9103, 0.2398], ["O", 0.078, 0.0113, 0.3323], ["O", 0.7202, 0.7614, 0.0326], ["Ti", 0.3118, 0.5383, 0.5011], ["O", 0.6131, 0.2355, 0.225], ["Ti", 0.1894, 0.9013, 0.3805], ["Ti", 0.2953, 0.2968, 0.6031], ["O", 0.7805, 0.4312, 0.2827], ["O", 0.7823, 0.8266, 0.6269], ["O", 0.7664, 0.1349, 0.595], ["O", 0.8151, 0.5623, 0.0973], ["Ti", 0.8364, 0.4938, 0.7554], ["Ti", 0.8806, 0.2273, 0.6616], ["O", 0.6275, 0.042, 0.7367], ["O", 0.0134, 0.215, 0.945], ["O", 0.6325, 0.6373, 0.2283], ["Ti", 0.7423, 0.6127, 0.9758], ["O", 0.555, 0.8155, 0.3245], ["O", 0.41, 0.4328, 0.5801], ["O", 0.8768, 0.9378, 0.4198], ["O", 0.5874, 0.5843, 0.9816], ["O", 0.862, 0.1878, 0.3058], ["Ti", 0.2489, 0.3279, 0.3061], ["O", 0.5974, 0.4849, 0.4426], ["Ti", 0.8372, 0.8851, 0.0673], ["Ti", 0.8619, 0.1754, 0.9643], ["O", 0.4234, 0.3219, 0.3546], ["O", 0.1767, 0.3884, 0.974], ["O", 0.1948, 0.4635, 0.2248], ["Ti", 0.7618, 0.2822, 0.2298], ["O", 0.5616, 0.9418, 0.9367], ["O", 0.6207, 0.2336, 0.4683], ["Ti", 0.0131, 0.6842, 0.9187], ["O", 0.0309, 0.2164, 0.7221], ["O", 0.6093, 0.2642, 0.7008], ["O", 0.4837, 0.0809, 0.1204], ["O", 0.0744, 0.5947, 0.027], ["O", 0.7526, 0.6464, 0.4091], ["Ta", 0.5802, 0.6385, 0.3912], ["Ti", 0.6118, 0.0407, 0.0381], ["Ti", 0.1261, 0.6203, 0.289], ["O", 0.3899, 0.0406, 0.8333], ["O", 0.934, 0.0068, 0.6633], ["O", 0.6386, 0.1836, 0.9588], ["O", 0.2972, 0.613, 0.9401], ["O", 0.0875, 0.7867, 0.3262], ["O", 0.8189, 0.2687, 0.0815], ["O", 0.4355, 0.2165, 0.5797], ["O", 0.2475, 0.8843, 0.9948], ["O", 0.3467, 0.83, 0.7713], ["O", 0.504, 0.379, 0.8868], ["Ti", 0.5162, 0.3505, 0.4765], ["Ta", 0.8093, 0.9709, 0.5604], ["Ta", 0.2266, 0.5153, 0.0641], ["Ti", 0.6025, 0.7907, 0.163], ["O", 0.1097, 0.2579, 0.3205], ["O", 0.6759, 0.9345, 0.1509], ["O", 0.4369, 0.5927, 0.787], ["O", 0.7391, 0.4406, 0.869], ["O", 0.4139, 0.6063, 0.4015], ["O", 0.2372, 0.3814, 0.4716], ["Ti", 0.303, 0.8157, 0.1246], ["Ta", 0.6407, 0.3018, 0.8505], ["O", 0.8541, 0.7701, 0.2239], ["O", 0.9516, 0.8147, 0.9837], ["Ta", 0.8161, 0.59, 0.2668], ["O", 0.3133, 0.2195, 0.2127], ["Ti", 0.6643, 0.7259, 0.6518], ["O", 0.8036, 0.0248, 0.9888], ["O", 0.1775, 0.5945, 0.424], ["O", 0.8146, 0.2262, 0.818], ["O", 0.1493, 0.0122, 0.7766], ["O", 0.9846, 0.1617, 0.5177]]}, "structure_after_r2scan": {"lattice_angstrom": [[11.599, -0.082, 0.37], [-0.082, 11.002, -0.083], [0.37, -0.083, 11.785]], "sites_fractional": [["Ta", 0.0861, 0.0428, 0.6379], ["Ta", 0.0866, 0.3335, 0.8357], ["O", 0.2385, 0.6677, 0.1476], ["O", 0.2184, 0.1429, 0.586], ["O", 0.2704, 0.6384, 0.606], ["O", 0.5466, 0.7525, 0.5349], ["O", 0.4605, 0.0614, 0.3808], ["Ti", 0.961, 0.8685, 0.2826], ["O", 0.9764, 0.5626, 0.2677], ["O", 0.2259, 0.3387, 0.7336], ["Ta", 0.4821, 0.9184, 0.4649], ["O", 0.1316, 0.9188, 0.5367], ["O", 0.0117, 0.478, 0.8146], ["Ti", 0.4987, 0.9775, 0.8127], ["Ta", 0.6001, 0.1348, 0.5898], ["Ti", 0.4504, 0.1836, 0.2771], ["O", 0.4675, 0.7931, 0.109], ["O", 0.8609, 0.6377, 0.8577], ["O", 0.1454, 0.7161, 0.8073], ["O", 0.878, 0.3869, 0.6459], ["O", 0.7102, 0.586, 0.6997], ["Ta", 0.3063, 0.6786, 0.7541], ["Ti", 0.4661, 0.5245, 0.9007], ["O", 0.6562, 0.987, 0.496], ["Ti", 0.9905, 0.1421, 0.3759], ["O", 0.9504, 0.9682, 0.1672], ["O", 0.5845, 0.8371, 0.7714], ["Ti", 0.2481, 0.946, 0.8627], ["O", 0.4782, 0.996, 0.6135], ["O", 0.3335, 0.8589, 0.4556], ["O", 0.3942, 0.4831, 0.0427], ["O", 0.2835, 0.9076, 0.2486], ["O", 0.0865, 0.0099, 0.3375], ["O", 0.7279, 0.7716, 0.041], ["Ti", 0.3164, 0.5338, 0.4882], ["O", 0.612, 0.1981, 0.2163], ["Ti", 0.1914, 0.8956, 0.3854], ["Ti", 0.2998, 0.2834, 0.6031], ["O", 0.7686, 0.4185, 0.2875], ["O", 0.7527, 0.8004, 0.6156], ["O", 0.7693, 0.1115, 0.6136], ["O", 0.8062, 0.5481, 0.0884], ["Ti", 0.8262, 0.5052, 0.7529], ["Ti", 0.8831, 0.2274, 0.6638], ["O", 0.5847, 0.1162, 0.767], ["O", 0.99, 0.2409, 0.9403], ["O", 0.6359, 0.6391, 0.2288], ["Ti", 0.7422, 0.6186, 0.9746], ["O", 0.5592, 0.824, 0.3328], ["O", 0.4042, 0.4415, 0.575], ["O", 0.8838, 0.9154, 0.4157], ["O", 0.5891, 0.6005, 0.9511], ["O", 0.8449, 0.157, 0.3385], ["Ti", 0.2008, 0.3486, 0.3242], ["O", 0.6097, 0.5086, 0.4805], ["Ti", 0.8646, 0.8791, 0.0625], ["Ti", 0.8443, 0.1782, 0.9718], ["O", 0.4718, 0.3367, 0.3558], ["O", 0.1882, 0.3635, 0.958], ["O", 0.1818, 0.4474, 0.1898], ["Ti", 0.7549, 0.2539, 0.2559], ["O", 0.5421, 0.9853, 0.9527], ["O", 0.6398, 0.2334, 0.4603], ["Ti", 0.0241, 0.6605, 0.8987], ["O", 0.029, 0.2121, 0.7237], ["O", 0.6508, 0.2996, 0.6696], ["O", 0.442, 0.105, 0.1362], ["O", 0.0899, 0.5858, 0.0087], ["O", 0.7597, 0.6541, 0.3918], ["Ta", 0.5888, 0.6496, 0.3948], ["Ti", 0.5855, 0.0807, 0.0772], ["Ti", 0.1274, 0.6072, 0.2655], ["O", 0.3543, 0.0584, 0.8499], ["O", 0.9306, 0.9706, 0.6579], ["O", 0.6622, 0.1967, 0.9749], ["O", 0.3015, 0.5803, 0.8894], ["O", 0.0952, 0.7728, 0.323], ["O", 0.8273, 0.2371, 0.1192], ["O", 0.4541, 0.2282, 0.5872], ["O", 0.2445, 0.8858, 0.0063], ["O", 0.3512, 0.8417, 0.7785], ["O", 0.5097, 0.3725, 0.8589], ["Ti", 0.535, 0.3613, 0.4867], ["Ta", 0.8079, 0.9431, 0.5578], ["Ta", 0.2335, 0.5001, 0.04], ["Ti", 0.6032, 0.8026, 0.1697], ["O", 0.0603, 0.2821, 0.3328], ["O", 0.6588, 0.9585, 0.1535], ["O", 0.4668, 0.6247, 0.7522], ["O", 0.7433, 0.4288, 0.8657], ["O", 0.4258, 0.5995, 0.3903], ["O", 0.2399, 0.364, 0.4782], ["Ti", 0.3108, 0.8196, 0.1254], ["Ta", 0.6452, 0.2807, 0.8272], ["O", 0.8673, 0.7635, 0.2084], ["O", 0.9708, 0.7978, 0.9782], ["Ta", 0.8151, 0.5794, 0.2523], ["O", 0.2935, 0.232, 0.2754], ["Ti", 0.6146, 0.7167, 0.6752], ["O", 0.8408, 0.0164, 0.979], ["O", 0.1896, 0.5455, 0.3835], ["O", 0.8123, 0.2135, 0.8112], ["O", 0.1289, 0.996, 0.782], ["O", 0.9844, 0.1494, 0.5298]]}, "run_times": ["r²SCAN and HSE06 on the channel's crystal in our DFT code (8 atoms): 8 s on 16 vCPUs (Intel Xeon).", "melt and quench of the insulator on the channel with PET-MAD, 10 runs (284 atoms): 1,342 to 14,908 s each on 16 vCPUs (AMD EPYC).", "r²SCAN relaxation of the stack in our DFT code, 10 runs (380 atoms): 251 to 681 s each on 16 vCPUs (AMD EPYC, Intel Xeon).", "melt, quench and vibrations of the glass with PET-MAD, on its energy's gradient, 6 runs (104 atoms): 3,385 to 3,578 s each on 4 vCPUs (AMD EPYC).", "r²SCAN relaxation of the glass in our DFT code, 6 runs (104 atoms): 181 to 881 s each on 16 vCPUs (AMD EPYC, Intel Xeon).", "levels of the glass in our DFT code, once with HSE06 and twice with dielectric-dependent PBE0, 6 runs (104 atoms): 277 to 481 s each on 16 vCPUs (AMD EPYC, Intel Xeon)."]}